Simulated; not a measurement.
{"material": "Pm-3m HoHg(110) on Pm-3m SrHg(100)", "family": "joints between two conductors", "design": {"substrate": "SrHg", "film": "HoHg", "fit": 1}, "method": "One abrupt interface between two stoichiometric slabs in vacuum, at 0 K, with the film strained to the substrate. Indices are on the axes of each space group's standard setting. Each crystal was relaxed beforehand in r²SCAN+rVV10 in VASP. The learned potential PET-MAD ranked its faces and endings, and with D3 chose the arrangement, and but for magnetic metals and some other magnets set the film's thinning and inner displacements and each slab's far face, which DFT holds as they are. r²SCAN+rVV10 in our DFT code (PAW, 480 eV, dipole correction) relaxed up to 6 Å on each side of the interface, and the same atoms of each slab alone, for up to three pairs of endings. The values are those of the pair with the highest work of separation less the cost of its two cuts, which is the potential's less what the bare slabs gain in DFT.", "check_against_measurements": {"summary": "The works were compared with published values for 30 pairs. The 6 pairs of solid elements, whose values rest on estimated surface energies, were 0.27 J/m² off (root mean square), but the 24 of a metal on a carbide, nitride or boride, mostly measured as liquid drops and then raised by 28% (the median by which the solid metals' calculated surface energies exceed their liquids' measured surface tensions), were 1.3 J/m² too high on average, and their differences hardly beat predicting none (1.15 against 1.26 J/m²). The work functions of 41 faces, nearly all of elements, were 0.31 eV off, and 0.11 eV too low on average. Works between other compounds, and the distance, are unchecked. About a fifth of the library was added after this comparison: most of its magnets, ordered alloys and semimetals, every crystal of over 24 atoms, and those with Pr, Nd or a noble gas.", "properties": {"work of separation": {"bar": "missed, with an error in a change of 1.18 J/m², against a bar of 0.45 and 1.44 for predicting no change", "least_change_taken_as_resolved": "1.45 J/m²"}, "contact potential": {"bar": "missed, with an error in a change of 0.41 eV, against a bar of 0.30 and 0.82 for predicting no change", "least_change_taken_as_resolved": "0.45 eV"}}}, "known_limit": "Where our DFT code holds a lanthanide's 4f shell in the core, it uses pslibrary's PAW files with an added f projector. That projector was set by agreement with VASP, so a repeat in VASP isn't wholly independent.", "warnings": ["The 4f electrons of Ho are held in the core, as for a trivalent atom, by pslibrary's PAW files with an added f projector that was set by agreement with VASP.", "Nothing tests how far the two crystals would react in time, or whether this interface could be grown. Other faces, endings or oxygen contents can give very different values."], "caution": "Some of these results are doubtful; see the notes after them.", "substrate": {"formula": "SrHg", "space_group": "Pm-3m", "lattice_lengths_A": [3.949, 3.949, 3.949], "face": "(100)", "cells_in_the_ending": 1, "outer_planes_before_relaxing": "Hg, Sr at 2.0 Å", "on_the_relaxed_bare_face": "each element's outermost atom lies at a depth of 0.0 Å for Hg and 1.9 Å for Sr", "bare_work_function_eV": 3.88}, "film": {"formula": "HoHg", "space_group": "Pm-3m", "lattice_lengths_A": [3.66, 3.66, 3.66], "face": "(110)", "cells_in_the_ending": 1, "outer_planes_before_relaxing": "HoHg, HoHg at 2.6 Å", "on_the_relaxed_bare_face": "each element's outermost atom lies at a depth of 0.0 Å for Ho and 0.0 Å for Hg", "note": "The lattice lengths are the unstrained crystal's, and the bare levels the strained film's.", "bare_work_function_eV": 3.84}, "fit": "5 cells of HoHg(110) on 6 of SrHg(100), with [1-1-2] along [012], in 93.5 Å² and 86 atoms; the film is strained by +2.4% and −3.5% in the plane and +1.2% along its normal", "values": {"work_of_separation_J_per_m2": 1.74, "shortest_distance_across_A": 2.83, "contact_potential_eV": -0.04}, "standard_errors": {}, "definitions": {"work_of_separation_J_per_m2": "The energy to part the interface into two relaxed slabs, with the film still strained.", "shortest_distance_across_A": "The shortest distance between an atom of the substrate and one of the film.", "contact_potential_eV": "The film's work function less the substrate's, on the bare faces that join."}, "search": ["the learned potential PET-MAD, with D3's dispersion, relaxed 32 placings of 2 pairs of endings, and has a work of separation of 1.69 J/m² for this one", "SrHg ends, before relaxing and in one cell of its face, in Hg, Sr at 2.0 Å", "HoHg ends, before relaxing and in one cell of its face, in HoHg, HoHg at 2.6 Å", "the potential has no spin, and was given Y in place of Ho"], "other_endings": ["in the same DFT with SrHg ending in Sr, Hg at 2.0 Å, which ranks 0.54 J/m² behind: contact potential +0.86 eV and work of separation 1.21 J/m², with a bare work function of 2.98 eV for SrHg and Hg–Sr nearest across (its joined cell's furthest atom, of Ho, moved 0.30 Å)"], "bonding": "shortest distance across 2.83 Å (Hg–Hg, the film's atom first); contacts within 1.17 times their covalent radii and 0.7 Å of both atoms' shortest: Hg–Hg 5.3 per nm² at 2.83–3.07 Å, Ho–Hg 10.7 per nm² at 2.93–3.42 Å", "structure": {"cell_A": [[3.949, 7.897, 0.0], [-7.897, 7.897, 0.0], [0.0, 0.0, 35.84]], "symbols": "Sr Hg Sr Hg Sr Hg Sr Hg Sr Hg Sr Hg Sr Hg Sr Hg Sr Hg Sr Hg Sr Hg Sr Hg Sr Hg Sr Hg Sr Hg Sr Hg Sr Hg Sr Hg Ho Hg Ho Hg Ho Hg Ho Hg Ho Hg Ho Hg Ho Hg Ho Hg Ho Hg Ho Hg Ho Hg Ho Hg Ho Hg Ho Hg Ho Hg Ho Hg Ho Hg Ho Hg Ho Hg Ho Hg Ho Hg Ho Hg Ho Hg Ho Hg Ho Hg", "substrate_atoms": 36, "positions_from_the_learned_potential_A": [[0.0, 11.84, 6.61], [-1.97, 5.92, 8.47], [0.0, 11.84, 10.49], [-1.96, 5.8, 12.42], [-0.01, 11.67, 14.48], [-2.34, 5.87, 16.25], [-3.95, 7.89, 6.61], [-1.97, 9.87, 8.47], [-3.95, 7.9, 10.49], [-1.98, 9.93, 12.42], [-3.95, 7.9, 14.14], [-2.32, 9.74, 16.08], [-3.95, 11.84, 6.61], [-5.92, 5.92, 8.47], [-3.95, 11.84, 10.49], [-1.97, 13.77, 12.41], [-3.95, 12.03, 14.48], [-5.6, 6.07, 16.08], [-3.95, 15.79, 6.61], [-5.92, 9.87, 8.47], [-3.95, 15.79, 10.49], [-5.93, 10.0, 12.43], [-7.71, 8.02, 14.47], [-5.58, 9.93, 16.23], [0.0, 3.95, 6.61], [1.97, 5.92, 8.47], [0.0, 3.95, 10.49], [1.93, 5.97, 12.51], [-0.01, 3.95, 14.68], [2.11, 6.23, 16.16], [0.0, 7.89, 6.61], [-1.97, 1.97, 8.47], [0.0, 7.9, 10.49], [-1.94, 1.95, 12.5], [-0.2, 7.78, 14.47], [1.82, 9.57, 16.16], [-1.6, 3.18, 29.17], [-4.37, 4.76, 29.23], [-2.78, 5.56, 26.53], [0.77, 10.3, 26.54], [-1.61, 3.2, 23.86], [-4.37, 4.78, 23.86], [-2.8, 5.59, 21.17], [0.78, 10.32, 21.26], [-1.64, 3.37, 18.54], [-4.46, 4.76, 18.58], [-3.97, 7.92, 29.17], [-6.74, 9.5, 29.23], [-5.15, 10.3, 26.53], [-5.55, 7.14, 26.54], [-3.98, 7.93, 23.86], [-6.74, 9.51, 23.86], [-5.14, 10.26, 21.16], [-5.54, 7.14, 21.11], [-3.97, 7.92, 18.27], [-6.97, 9.41, 18.66], [1.56, 4.76, 29.17], [-1.21, 6.34, 29.23], [0.37, 7.14, 26.53], [-0.02, 3.98, 26.54], [1.55, 4.78, 23.86], [-1.21, 6.35, 23.86], [0.39, 7.14, 21.26], [-0.03, 3.99, 21.24], [1.59, 4.57, 18.56], [-0.97, 6.43, 18.68], [-0.81, 9.5, 29.17], [-3.58, 11.08, 29.23], [-1.99, 11.88, 26.53], [-2.39, 8.72, 26.54], [-0.82, 9.51, 23.86], [-3.58, 11.09, 23.86], [-2.0, 11.88, 21.19], [-2.41, 8.72, 21.09], [-0.66, 9.53, 18.53], [-3.48, 11.08, 18.56], [-3.18, 14.23, 29.17], [1.95, 7.92, 29.23], [-0.42, 0.82, 26.53], [-4.76, 13.46, 26.54], [-3.19, 14.25, 23.86], [1.95, 7.93, 23.86], [-0.43, 0.83, 21.25], [-4.77, 13.45, 21.26], [-3.32, 14.21, 18.54], [1.96, 7.91, 18.68]], "relaxed_positions_A": [[0.0, 11.84, 6.61], [-1.97, 5.92, 8.47], [0.0, 11.84, 10.49], [-1.95, 5.77, 12.47], [-0.03, 11.7, 14.56], [-2.34, 5.98, 16.24], [-3.95, 7.89, 6.61], [-1.97, 9.87, 8.47], [-3.95, 7.9, 10.49], [-1.96, 9.97, 12.46], [-3.95, 7.9, 14.04], [-2.34, 9.6, 16.09], [-3.95, 11.84, 6.61], [-5.92, 5.92, 8.47], [-3.95, 11.84, 10.49], [-2.0, 13.72, 12.46], [-3.93, 11.99, 14.55], [-5.58, 6.2, 16.09], [-3.95, 15.79, 6.61], [-5.92, 9.87, 8.47], [-3.95, 15.79, 10.49], [-5.94, 10.03, 12.48], [-7.76, 8.01, 14.41], [-5.57, 9.82, 16.24], [0.0, 3.95, 6.61], [1.97, 5.92, 8.47], [0.0, 3.95, 10.49], [1.98, 5.93, 12.53], [-0.0, 3.95, 14.67], [2.13, 6.22, 16.18], [0.0, 7.89, 6.61], [-1.97, 1.97, 8.47], [0.0, 7.9, 10.49], [-1.99, 1.97, 12.53], [-0.15, 7.79, 14.42], [1.82, 9.58, 16.18], [-1.59, 3.17, 29.0], [-4.36, 4.75, 29.07], [-2.78, 5.55, 26.36], [0.77, 10.29, 26.37], [-1.6, 3.18, 23.7], [-4.36, 4.76, 23.7], [-2.79, 5.61, 21.11], [0.78, 10.32, 21.15], [-1.65, 3.37, 18.55], [-4.45, 4.76, 18.56], [-3.96, 7.9, 29.0], [-6.73, 9.49, 29.07], [-5.15, 10.29, 26.36], [-5.55, 7.13, 26.37], [-3.97, 7.92, 23.7], [-6.73, 9.5, 23.7], [-5.15, 10.23, 21.1], [-5.51, 7.13, 20.99], [-3.96, 7.91, 18.29], [-7.0, 9.46, 18.65], [1.56, 4.75, 29.0], [-1.2, 6.33, 29.07], [0.38, 7.13, 26.36], [-0.02, 3.97, 26.37], [1.56, 4.76, 23.7], [-1.2, 6.34, 23.7], [0.39, 7.14, 21.2], [-0.02, 3.98, 21.16], [1.61, 4.58, 18.55], [-0.94, 6.39, 18.66], [-0.8, 9.48, 29.0], [-3.57, 11.07, 29.07], [-1.99, 11.87, 26.36], [-2.39, 8.71, 26.37], [-0.81, 9.5, 23.7], [-3.57, 11.08, 23.7], [-2.0, 11.87, 21.11], [-2.43, 8.72, 20.99], [-0.68, 9.51, 18.52], [-3.48, 11.08, 18.55], [-3.17, 14.22, 29.0], [1.96, 7.91, 29.07], [-0.41, 0.81, 26.36], [-4.76, 13.45, 26.37], [-3.18, 14.24, 23.7], [1.95, 7.92, 23.7], [-0.43, 0.81, 21.19], [-4.77, 13.43, 21.15], [-3.3, 14.23, 18.51], [1.95, 7.91, 18.7]], "largest_force_eV_per_A": 0.017}, "notes_on_the_results": {"warnings": ["In the joined cell, through much of the slab of SrHg, some distances between neighbours have changed by about 0.3 Å beyond any strain, so it may no longer have the structure that is named."]}, "run_times": ["structure search with the learned potential PET-MAD and D3 (86 atoms): 93 s on 16 vCPUs (AMD EPYC).", "r²SCAN+rVV10 relaxation of a slab in our DFT code, 3 runs (36 to 86 atoms): 70 to 665 s each on 16 vCPUs (AMD EPYC).", "r²SCAN+rVV10 single point of a slab in our DFT code, 3 runs (36 to 86 atoms): 101 to 1,337 s each on 16 vCPUs (AMD EPYC, Intel Xeon).", "r²SCAN+rVV10 relaxation of a slab in our DFT code, 2 runs (50 to 86 atoms): 57 to 172 s each on 16 vCPUs (AMD EPYC).", "r²SCAN+rVV10 single point of a slab in our DFT code, 2 runs (50 to 86 atoms): 68 to 210 s each on 16 vCPUs (AMD EPYC)."]}